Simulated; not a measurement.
{"formula": "BaTi4O9", "space_group": "Pmmn", "property": "core-level binding energy in X-ray photoemission", "of": {"line": "O 1s"}, "method": {"name": "HSE06 without the valence electrons' spin–orbit coupling, with a core electron taken out of one atom in a supercell of 112 atoms, and the valence electrons relaxed (ΔSCF)", "program": "dft", "known_error": "In our tests without moments, this calculation in HSE06 missed 25 measured lines of B to Ti by 0.45 eV on average, mostly on the low side."}, "notes": ["The hole leaves the supercell charged. The DFT code adds 0.33 eV for its periodic images, with the electrons' permittivity of 5.0 to 5.3 that it gives in r²SCAN.", "Counted from the valence band's top, an energy tells as much of that top as of the atom's charge, and a spectrum that is counted from the Fermi level would lie higher.", "The sites of O are numbered as the structure lists them, and a value without a site is the mean over its atoms.", "The energies are the calculation's own, with no measured line to set their scale. In the supercell, the DFT code's search for a lower state of the electrons was off. Satellites, vibrations and surfaces are left out.", "The remaining notes are on the crystal's structure and ground state.", "In a wide-gap oxide of Ti, V, Nb, Ta, Mo or W, the gap in r²SCAN is typically 0 to 15% below the measured edge of absorption, by our tests."], "structure": {"origin_choice": 2, "cell": {"a": 3.786, "b": 14.571, "c": 6.323}, "sites": [["Ba", "2a", 0.25, 0.25, 0.2118], ["Ti", "4e", 0.25, 0.538, 0.695], ["Ti", "4e", 0.25, 0.6284, 0.248], ["O", "2b", 0.25, 0.75, 0.1604], ["O", "4e", 0.25, 0.0104, 0.3485], ["O", "4e", 0.25, 0.0994, 0.7593], ["O", "4e", 0.25, 0.5956, 0.938], ["O", "4e", 0.25, 0.6511, 0.5431]], "relaxed_in": "r²SCAN", "starting_structure": "a calculated one from the Materials Project"}, "values": {"binding_energy_from_the_valence_band_top_eV": 526.26, "binding_energy_from_the_valence_band_top_by_site_eV": {"O1": 526.39, "O2": 526.62, "O3": 526.2, "O4": 526.09, "O5": 526.04}, "counted_from": "the valence band's top"}, "ground_state": {"method": "r²SCAN", "program": "dft", "energy_above_hull_meV_per_atom": 9, "magnetic_order": "none"}, "notes_on_the_results": {"notes": ["The same calculation in plain r²SCAN gives a mean of 527.60 eV. Part of that difference is the core's own, and alike in all of the element's crystals."]}, "run_times": {"this_property": ["HSE06 single point (28 atoms, 16 k-points): 20 s on 16 vCPUs (AMD EPYC).", "r²SCAN DFPT permittivity and Born charges with their ground state (28 atoms, 24 k-points, 24-point k-mesh for the density and further k-points of its own for the field's response): 24 s on 16 vCPUs (AMD EPYC).", "pydefect, image-charge correction: 2 s on 4 vCPUs (Intel Xeon).", "HSE06 ΔSCF core-level binding energy from a ground state and a spin-polarised core-hole run, 5 runs (112 atoms, 4 k-points): 46 to 61 min each on 32 vCPUs (AMD EPYC), summing to 4.5 h.", "r²SCAN single point (28 atoms, 16 k-points): 6 s on 4 vCPUs (AMD EPYC).", "r²SCAN ΔSCF core-level binding energy from a ground state and a spin-polarised core-hole run, 5 runs (112 atoms, 4 k-points): 98 s to 1.8 min each on 16 vCPUs (AMD EPYC), summing to 8.7 min.", "Together these used 146 vCPU-hours."]}}